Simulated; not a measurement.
{"formula": "Ca2Pt2Sb", "space_group": "C2/c", "property": "electric field gradients and quadrupole couplings", "method": {"name": "r²SCAN", "program": "dft", "known_error": "These runs use's own PAW data, which differ from the ground state's."}, "notes": ["The gradients are for atoms at rest. Vzz is the tensor's principal value of largest size. A coupling is the size of eQVzz/h, for the isotope's tabulated quadrupole moment Q (Stone, IAEA, INDC(NDS)-0833, 2021).", "Spin–orbit coupling is left out, which can move the gradients at and beside Pt and Sb. In our tests it moved some heavy elements' by next to nothing, and Bi's in Bi₂Se₃ by over half.", "We haven't compared a gradient at Pt with measurement, so the known error doesn't cover it."], "caution": "Some of these results are doubtful; see the notes after them.", "values": {"sites": {"Ca": {"Vzz_1e21_V_per_m2": 2.14, "asymmetry": 0.91, "isotope": "43Ca", "quadrupole_coupling_size_MHz": 2.12, "highest_NQR_line_MHz": 0.413}, "Pt": {"Vzz_1e21_V_per_m2": 35.6, "asymmetry": 0.58, "Vzz_axis": "at 90° to its shortest bond (to Pt)"}, "Sb": {"Vzz_1e21_V_per_m2": 9.9, "asymmetry": 0.72, "isotope": "121Sb", "quadrupole_coupling_size_MHz": 130, "highest_NQR_line_MHz": 36.0}}}, "structure": {"cell": {"a": 9.897, "b": 5.629, "c": 8.241, "beta": 103.73}, "sites": [["Ca", "8f", 0.1509, 0.1448, 0.1528], ["Pt", "8f", 0.1334, 0.3731, 0.4909], ["Sb", "4e", 0, 0.6676, 0.25]], "relaxed_in": "r²SCAN", "starting_structure": "a calculated one, made by putting other elements into a structure from the Materials Project or the Crystallography Open Database and relaxing it with the learned potential PET-OMat"}, "ground_state": {"method": "r²SCAN", "program": "dft", "energy_above_hull_meV_per_atom": 22, "magnetic_order": "none"}, "notes_on_the_results": {"notes": ["By Löwdin's projections in the DFT code, Pt's d orbitals hold 9.14 electrons, and dxy + dx²−y² − (dxz + dyz)/2 − dz² is −0.14, with z along the axis of Vzz. These counts move charge from anions to cations, so they compare only between sites with like neighbours, and to about 0.03 electron. A positive imbalance makes Vzz more positive, but uneven p orbitals, which aren't counted, often outweigh it.", "The gradient at Pt is what is left of large parts that cancel.", "At Ca and Sb, a coarser mesh of k-points may change the gradient by up to a quarter, or by 0.04 × 10²¹ V/m² where it is small.", "Where the asymmetry is near 1, Vzz's sign and axis say little."]}, "run_times": {"this_property": ["r²SCAN single point with electric field gradients (10 atoms, 1,920 k-points): 2.4 min on 16 vCPUs (Intel Xeon).", "r²SCAN single point with electric field gradients on a coarser k-mesh as a check (10 atoms, 1,008 k-points): 3.2 min on 4 vCPUs (Intel Xeon).", "r²SCAN single point (10 atoms, 405 k-points): 16 s on 16 vCPUs (AMD EPYC).", "Together these used 55 vCPU-minutes."]}}